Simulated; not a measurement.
{"formula": "CoPd2Al8", "space_group": "C2/m", "property": "optical response and colour of a metal", "method": {"name": "r²SCAN", "program": "dft", "known_error": "In our tests on 21 metals, its reflectance near 633 nm missed the measured one by 4 percentage points in the median, but by 19 to 28 in copper, TiN and AuAl₂, and in an earlier test by 38 in VN."}, "notes": ["The spectrum is that of independent particles, without local fields or spin–orbit coupling. The free electrons' damping isn't calculated, but taken as 0.1 eV. The transitions between bands are smeared by 0.1 eV, and their lifetimes, which would smooth peaks and dips, are left out.", "A reflectance is a flat surface's at normal incidence, and the colour is that of its mirror reflection in daylight. They and ε are means over polarisations. The film is free-standing and has that mean ε, and the sunlight is AM1.5G. The sphere is far smaller than the wavelength, and a value for a range is a mean over photon energy. The dip is the lowest clear local minimum from 390 to 750 nm, and its place is only rough.", "The lowest plasmon is taken as the first energy at which ε₁ rises through zero with an ε₂ under 2, or under 5 if that zero is sharp. The strongest peak of energy loss can lie far higher. Over 8 eV ε₁ often grazes zero, so the plasmon can be many eV wide, and another zero could have counted. Its energy hasn't been tested against measurement.", "The remaining notes are on the crystal's structure and ground state.", "r²SCAN puts the magnetic metals Cr, Fe and Co too low in energy beside many of their compounds, so one that has been made can seem unstable, most of all where that element is among its competing phases."], "structure": {"cell": {"a": 16.706, "b": 4.204, "c": 4.968, "beta": 106.61}, "sites": [["Co", "2a", 0, 0, 0], ["Pd", "4i", 0.3162, 0, 0.4053], ["Al", "4i", 0.0815, 0, 0.6822], ["Al", "4i", 0.1463, 0, 0.2491], ["Al", "4i", 0.2569, 0, 0.8454], ["Al", "4i", 0.467, 0, 0.7325]], "relaxed_in": "r²SCAN", "starting_structure": "a calculated one from the Alexandria database"}, "values": {"unscreened_plasma_energy_of_free_electrons_eV": 4.6, "least_unscreened_plasma_energy_over_polarisations_eV": 3.98, "polarisation_of_plasmon_and_onset": "in the direction in which the crystal conducts best", "lowest_plasmon_eV": 16.99, "interband_onset_eV": null, "reflectance_percent": {"450 nm": 54, "550 nm": 52, "633 nm": 55, "650 nm": 56}, "permittivity_at_633_nm": {"ε1": -0.12, "ε2": 21}, "dip_in_reflectance": {"wavelength_nm": 520, "reflectance_percent": 51}, "interband_ε2": {"0.5 eV": 53, "0.75 eV": 44, "1 eV": 28, "1.25 eV": 28, "1.5 eV": 30, "2 eV": 20, "3 eV": 21, "5 eV": 7.8}, "plasmonic_quality_−ε1/ε2_at_633_nm": 0.01, "colour_CIELAB": {"L*": 77, "a*": 3, "b*": -2, "C*": 4}, "sunlight_absorbed_by_an_opaque_piece_percent": 40, "daylight_through_a_10_nm_film_percent": 22, "width_of_hyperbolic_range_eV": 0.0, "absorption_of_a_small_sphere_in_water_um2_per_um3": {"400 to 700 nm": 12, "700 to 1350 nm": 4.8}, "mean_interband_ε2_from_800_to_2500_nm": 35}, "ground_state": {"method": "r²SCAN", "program": "dft", "energy_above_hull_meV_per_atom": 68, "magnetic_order": "none"}, "notes_on_the_results": {"notes": ["The free electrons' plasma energy is 4.60 eV (5.5 along b, 4.2 at 47° from a and 4.0 at 30° from c). The plasmon is given for light polarised in the direction in which the crystal conducts best. That polarisation's ε₁ first rises through zero at 2.12 eV, but with an ε₂ of 17 that is too damped to count as a plasmon. The lowest zero that is sharp, or has little loss, is the plasmon at 16.99 eV.", "For light polarised in the direction in which the crystal conducts best, the ε₂ of the transitions between bands is already over 1 at 0.3 eV, the lowest energy that is looked at, so no onset is given. A clear window, in which it stays under 1 just above the plasmon, is looked for only where the plasmon lies under 5 eV.", "At 633 nm, by axis, ε is −2.3 + 17i along b, 0.41 + 23i nearly perpendicular to the bc plane and 1.5 + 24i at 7° from c. Depending on the polarisation, the reflectance runs from 53 to 57%, a contrast of 4 points.", "The absorption of a small sphere of it in water has no strong, clear peak between 0.5 and 5 eV, but rises to 68 μm² per μm³ by 5 eV. The sphere's plasmon needs ε₁ near −3.5 and a small ε₂.", "From 0.86 eV to 2.12 eV, ε₁ is negative for one polarisation and positive for another. But to count as hyperbolic it has to be larger in size than ε₂ in both, and no such range is 0.05 eV wide. Within that stretch it comes nearest at 1.19 eV, where ε is −11 + 26i along b and 12 + 31i at 19° from a."]}, "run_times": {"this_property": ["r²SCAN single point with independent-particle optics (11 atoms, 405 k-points, 106 bands, k·p interpolation between the k-points): 42 s on 16 vCPUs (AMD EPYC)."]}}